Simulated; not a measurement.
{"formula": "CsAuF4", "space_group": "Immm", "property": "Seebeck coefficient against doping and temperature", "of": {"carriers": "holes"}, "method": {"name": "Boltzmann equation at a constant relaxation time, on r²SCAN's bands with spin–orbit coupling", "program": "The DFT code and BoltzTraP2 26.3.1", "known_error": "In our only tests with gaps over 1 eV in r²SCAN, on three oxides and TiCoSb, whose gaps reach 2.2 eV, it fell short of all 14 measured coefficients, typically by a third."}, "notes": ["BoltzTraP2 interpolated the bands from 103 k-points that symmetry leaves distinct, and misses further points near the edges by about 1 meV.", "Each mass is that of one parabolic band with as many holes and the same conductivity or Seebeck coefficient.", "While one sign of carrier conducts, the coefficient depends on how the relaxation time changes with energy, and not on its length. The second set of values has scattering in proportion to the density of states, which in doped crystals missed measurements by more, nearly always falling short, and sometimes had the wrong sign.", "The highest power factor is sought among the dopings of 10¹⁷ to 10²¹ per cm³ that give the coefficient the carriers' own sign, and leave the Fermi level within 0.5 eV of the gap.", "Doping only moves the Fermi level in the static crystal's bands, which is crude at 10²¹ per cm³. Phonon drag and polarons are left out, and whether the crystal can be so doped or so heated isn't calculated.", "The remaining notes are on the crystal's structure and ground state.", "In our tests on compounds of Rh, Ir, Pd, Pt or Au with oxygen or a halogen, the gap in r²SCAN was typically 30 to 50% narrower than HSE06's, which may itself be too wide.", "With spin–orbit coupling a gap in r²SCAN is usually too narrow, so it needn't be nearer the real one than the gap without."], "caution": "Some of these results are doubtful; see the notes after them.", "structure": {"cell": {"a": 5.384, "b": 6.64, "c": 12.676}, "sites": [["Cs", "4i", 0, 0, 0.2162], ["Au", "2b", 0, 0.5, 0.5], ["Au", "2d", 0.5, 0, 0.5], ["F", "4g", 0, 0.2095, 0], ["F", "4j", 0.5, 0, 0.3472], ["F", "8l", 0, 0.2983, 0.3899]], "relaxed_in": "r²SCAN", "starting_structure": "a calculated one from the Materials Project"}, "values": {"net_doping_per_cm3": [1e+18, 1e+19, 1e+20, 1e+21], "seebeck_coefficient_microvolt_per_K": {"300 K": [685, 487, 288, 93], "600 K": [744, 546, 347, 148], "900 K": [778, 580, 381, 180]}, "seebeck_coefficient_with_scattering_by_density_of_states_microvolt_per_K": {"300 K": [663, 464, 266, 62], "600 K": [719, 520, 322, 119], "900 K": [755, 556, 358, 155]}, "seebeck_coefficient_by_axis_microvolt_per_K": {"a": {"300 K": [682, 483, 285, 88], "600 K": [742, 543, 345, 146], "900 K": [778, 580, 381, 181]}, "b": {"300 K": [688, 489, 291, 97], "600 K": [746, 548, 349, 150], "900 K": [778, 579, 380, 179]}, "c": {"300 K": [822, 624, 430, 248], "600 K": [882, 684, 485, 282], "900 K": [888, 690, 491, 289]}}, "conductivity_over_relaxation_time_1e18_per_ohm_m_s": {"300 K": [0.0059, 0.059, 0.58, 4.5], "600 K": [0.003, 0.03, 0.29, 2.4], "900 K": [0.0017, 0.017, 0.16, 1.4]}, "conductivity_over_relaxation_time_by_axis_1e18_per_ohm_m_s": {"a": {"300 K": [0.0084, 0.084, 0.82, 6.3], "600 K": [0.0041, 0.041, 0.4, 3.2], "900 K": [0.0023, 0.023, 0.23, 1.9]}, "b": {"300 K": [0.0093, 0.093, 0.91, 7.3], "600 K": [0.0048, 0.048, 0.47, 3.9], "900 K": [0.0027, 0.027, 0.27, 2.3]}, "c": {"300 K": [6.3e-06, 6.3e-05, 0.00065, 0.0093], "600 K": [1.1e-05, 0.00011, 0.0011, 0.012], "900 K": [1.1e-05, 0.00011, 0.0011, 0.011]}}, "fermi_level_below_the_valence_band_top_eV": {"300 K": [-0.16, -0.1, -0.04, 0.04], "600 K": [-0.38, -0.26, -0.14, -0.01], "900 K": [-0.61, -0.44, -0.26, -0.07]}, "conductivity_mass_in_electron_masses": {"300 K": [4.8, 4.8, 4.9, 6.2], "600 K": [9.4, 9.5, 9.7, 12], "900 K": [17, 17, 17, 20]}, "seebeck_mass_in_electron_masses": {"300 K": [4.4, 4.4, 4.3, 3.3], "600 K": [3.5, 3.5, 3.4, 3.0], "900 K": [3.0, 3.0, 3.0, 2.7]}, "highest_power_factor_over_relaxation_time_1e10_W_per_m_K2_s": {"300 K": 6.2, "600 K": 5.8, "900 K": 4.7}, "doping_at_that_power_factor_per_cm3": {"300 K": 3e+20, "600 K": 6e+20, "900 K": 8e+20}, "seebeck_coefficient_at_that_power_factor_microvolt_per_K": {"300 K": 183, "600 K": 198, "900 K": 201}, "gap_of_these_bands_eV": 2.78}, "ground_state": {"method": "r²SCAN", "program": "dft", "energy_above_hull_meV_per_atom": 0, "magnetic_order": "none"}, "notes_on_the_results": {"notes": ["The bands have a gap of 2.78 eV, against a gap of 2.93 eV without spin–orbit coupling.", "Within 0.3 eV of their top, the valence bands have maxima at the zone-boundary point k = (0.5, 0.5, 0.5) (one valley) and at the zone-boundary point k = (0.5, 0.5, 0.5) (one valley, 0.17 eV lower). Here k is in the reciprocal axes of the conventional cell. Valleys with a barrier of under 15 meV between them count as one.", "The values without an axis are for grains of all orientations side by side. It can conduct under 5% as well along c as it does at best, so the coefficient there is of little use."]}, "run_times": {"this_property": ["r²SCAN+SOC single point with band energies, 2 runs (12 atoms, 48 k-points): 18 s (bands at 34 k-points) and 61 s (bands at 109 k-points) on 16 vCPUs (Intel Xeon).", "BoltzTraP2, band interpolation and Boltzmann transport (12 atoms, 8 bands, 103 irreducible k-points): 4 s on 4 vCPUs (AMD EPYC).", "BoltzTraP2, band interpolation and search for valleys (12 atoms, 8 bands, 103 irreducible k-points): 2 s on 4 vCPUs (AMD EPYC).", "Together these used 21 vCPU-minutes."]}}